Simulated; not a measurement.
{"formula": "Rb2K5Au3O2", "space_group": "I4/mmm", "property": "refractive index and optical absorption", "method": {"name": "r²SCAN by independent particles, moved to HSE06's gap, without excitons, local fields, phonons or spin–orbit coupling", "program": "dft", "known_error": "In our tests on 54 crystals with direct gaps over 1.2 eV, it missed the refractive index measured below the gap by 3% on average, while Abbe numbers were about a quarter too high, and absorption near the edge was often only half the measured."}, "notes": ["If p, d or f levels of Au form a band edge, spin–orbit coupling mixes them, which can brighten a weak or forbidden transition, though not one that parity forbids, and can shrink the spread between polarisations.", "The onsets share the error of HSE06's gap. In our tests on 150 semiconductors to which it gave 1 to 4 eV, HSE06 missed the measured gap by 0.3 eV on average, and was up to about 1 eV too narrow in ionic ones.", "Coordinates of k are in the reciprocal axes of the conventional cell.", "The remaining notes are on the crystal's structure and ground state.", "In an intermetallic compound, boride, carbide or silicide of a transition metal, the gap in r²SCAN can be too wide as well as too narrow."], "caution": "Some of these results are doubtful; see the notes after them.", "values": {"refractive_index_at_long_wavelengths": 2.03, "electronic_permittivity": 4.1, "refractive_index_at_589_nm": 2.23, "refractive_index_at_589_nm_by_polarisation": {"across c": 2.17, "along c": 2.35}, "birefringence_at_long_wavelengths": 0.078, "birefringence_at_589_nm": 0.18, "abbe_number": null, "onset_of_direct_absorption_at_1_per_μm_eV": 1.6, "onset_above_band_gap_eV": 0.07, "onset_of_direct_absorption_at_10_per_μm_eV": 2.45, "direct_absorption_at_589_nm_per_μm": 6.5, "efficiency_of_an_ideal_solar_cell_0.5_μm_thick_by_direct_absorption_percent": 27.8}, "structure": {"cell": {"a": 5.225, "c": 27.674}, "sites": [["Rb", "4e", 0, 0, 0.1919], ["K", "2a", 0, 0, 0], ["K", "8g", 0, 0.5, 0.0934], ["Au", "2b", 0, 0, 0.5], ["Au", "4e", 0, 0, 0.3205], ["O", "4e", 0, 0, 0.095]], "relaxed_in": "r²SCAN", "starting_structure": "a calculated one from the Alexandria database"}, "ground_state": {"method": "r²SCAN", "program": "dft", "energy_above_hull_meV_per_atom": 15, "magnetic_order": "none"}, "notes_on_the_results": {"notes": ["Every transition is moved up by 0.74 eV, which makes the least direct gap 1.60 eV, as in HSE06. The band gap in HSE06 is 1.53 eV, and without phonons nothing is absorbed between the two.", "The transition across r²SCAN's least direct gap, at the zone-boundary point k = (0.5, 0, 0.5), is weak: its Kane energy 2|p|²/m is 0.15 eV, as a mean over polarisations (0.22 across c and 0.00 along c). The first transition at that point whose mean Kane energy is 1 eV or more lies 2.68 eV higher.", "Some polarisation reaches 1 per μm at 1.60 eV, and at 1.78 eV all of them do, a spread of 0.18 eV. By axis, it is first reached at 1.60 eV across c and 1.78 eV along c.", "Up to 9 eV, the mean ε₂, smoothed by 0.1 eV, has peaks of 1.8 at 2.6 eV, 5.8 at 4.7 eV and 4.0 at 6.2 eV.", "Light of 589 nm lies above the direct gap, so the index there is the real part of a complex one, which we haven't tested and which can change fast with the wavelength. The mean index doesn't rise from 656 nm to 486, where it is 2.29 and 2.11, so it has no Abbe number.", "Sunlight (AM1.5G) offers 27.8 mA/cm² above the band gap of 1.53 eV, of which a film 500 nm thick on a mirror, with no reflection at its front, absorbs 24.5 by direct transitions. With only the radiative loss of a perfect absorber with that gap, a film's efficiency would be 27.8%.", "Spin–orbit coupling, which is left out, narrows the least direct gap by 0.05 eV, and may move the onsets by as much."]}, "run_times": {"this_property": ["HSE06 single point with band energies (12 atoms, 49 k-points, bands at 4 k-points): 32 s on 16 vCPUs (Intel Xeon).", "r²SCAN single point with independent-particle optics (12 atoms, 100 k-points, 50-point k-mesh for the optics, 132 bands, k·p interpolation between the k-points): 78 s on 4 vCPUs (Intel Xeon).", "r²SCAN single point with independent-particle optics (12 atoms, 100 k-points, 1 k-point for the optics, 20 empty bands): 35 s on 4 vCPUs (Intel Xeon).", "Together these used 16 vCPU-minutes."]}}